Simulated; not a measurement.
{"formula": "TaNSe", "space_group": "R-3m", "property": "spin–orbit splittings at the band edges", "method": {"name": "r²SCAN with spin–orbit coupling", "program": "dft", "known_error": "In our tests on 11 semiconductors with no atom heavier than tellurium, r²SCAN's split-off energies were typically 5% under the measured ones (in Carrier and Wei, arXiv:cond-mat/0403409), while its gaps are usually too narrow, and its spin splittings have had only one test against measurement (Sakano et al., arXiv:1205.3005)."}, "notes": ["The bands, and so the gap, were made self-consistent with spin–orbit coupling, with no atom moved.", "The remaining notes are on the crystal's structure and ground state.", "With spin–orbit coupling a gap in r²SCAN+rVV10 is usually too narrow, so it needn't be nearer the real one than the gap without."], "caution": "The crystal's structure or ground state is in some doubt; see the notes after the results.", "structure": {"cell": {"a": 3.47, "c": 28.501}, "sites": [["Ta", "6c", 0, 0, 0.1189], ["N", "6c", 0, 0, 0.1945], ["Se", "6c", 0, 0, 0.3905]], "relaxed_in": "r²SCAN+rVV10", "starting_structure": "a calculated one from the Alexandria database"}, "values": {"r²SCAN_gap_without_the_coupling_eV": 0.22, "r²SCAN_gap_with_the_coupling_eV": 0.0}, "ground_state": {"method": "r²SCAN+rVV10", "program": "dft", "energy_above_hull_meV_per_atom": 0, "magnetic_order": "none"}, "notes_on_the_results": {"notes": ["With the coupling any gap is under 0.05 eV in this functional, so there are no band edges to tell of.", "HSE06 with the coupling keeps a gap, of 0.38 eV.", "The remaining notes are on the crystal's structure and ground state.", "The crystal's relaxation moved far from the starting structure.", "In r²SCAN+rVV10, a gap as narrow as this crystal's is often half the real one, or less.", "Spin–orbit coupling takes the ground state's density of states at the Fermi level from 0.00 to 0.05 per eV per atom."]}, "run_times": {"this_property": ["r²SCAN single point, 2 runs (6 atoms): 4 s (100 k-points) and 7 s (432 k-points) on 4 vCPUs (AMD EPYC).", "r²SCAN single point with band energies, 2 runs (6 atoms, 338 k-points): 7 s (bands at 18 k-points) and 11 s (bands at 146 k-points) on 4 vCPUs (AMD EPYC).", "r²SCAN+SOC single point with band energies (6 atoms, 169 k-points, with a search for the band edges over many further k-points): 8 s on 16 vCPUs (AMD EPYC).", "Together these used 4.1 vCPU-minutes."]}}